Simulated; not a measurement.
{"formula": "Ba2MgAsP", "space_group": "Cmc2_1", "property": "dielectric response", "method": {"name": "r²SCAN perturbation theory for the field, and r²SCAN+rVV10 finite displacements for the vibrations, at 0 K", "program": "dft", "known_error": "In our tests against measurements, in r²SCAN, electronic permittivities of main-group and closed-shell compounds were typically 4% too high (65 crystals), and static ones under 20 were 4% off (85, mostly measured at room temperature)."}, "notes": ["In our tests on crystals that have gaps under 1.5 eV and no Pb or Bi, the electronic permittivity was up to 40% off.", "The indices and the reflectance, at normal incidence, hold well below the gap and above the vibrations, and the polarisability is by Clausius and Mossotti's relation. A single permittivity is a mean over directions, and the single index and the reflectance follow from the mean electronic permittivity. The principal indices are listed lowest first, and the birefringence is their spread.", "Tensors have x along a and y in the plane of a and b, and a Born tensor is that of the atom at its site's listed position, with a row for each direction of the field. An element's sites are numbered in the structure's order.", "The listed frequencies are harmonic, at Γ and transverse, with each degenerate set given once. Stability away from Γ wasn't calculated.", "The static permittivity is for a cell that keeps its shape, so it leaves out any part from a piezoelectric strain."], "caution": "Some of these results are doubtful; see the notes after them.", "structure": {"cell": {"a": 4.509, "b": 17.039, "c": 8.137}, "sites": [["Ba", "4a", 0, 0.0446, 0], ["Ba", "4a", 0, 0.2064, 0.3359], ["Mg", "4a", 0, 0.4058, 0.1432], ["As", "4a", 0, 0.4427, 0.8047], ["P", "4a", 0, 0.1666, 0.7128]], "relaxed_in": "r²SCAN+rVV10", "starting_structure": "a calculated one from the Open Quantum Materials Database"}, "values": {"static_permittivity": 15.4, "electronic_permittivity": 7.81, "ionic_permittivity": 7.61, "refractive_index": 2.79, "principal_refractive_indices": [2.731, 2.808, 2.842], "birefringence": 0.112, "reflectance_below_the_gap": 0.224, "electronic_polarisability_Å3_per_formula_unit": 25.9, "static_permittivity_tensor": [[15.1, 0, 0], [0, 15.7, 0], [0, 0, 15.4]], "electronic_permittivity_tensor": [[7.88, 0, 0], [0, 7.46, 0], [0, 0, 8.08]], "born_charges_e": [{"site": "Ba1", "mean": 2.26, "tensor": [[2.39, 0, 0], [0, 1.59, -0.06], [0, -0.07, 2.79]]}, {"site": "Ba2", "mean": 2.46, "tensor": [[2.34, 0, 0], [0, 3.02, -0.59], [0, -0.59, 2.03]]}, {"site": "Mg", "mean": 1.78, "tensor": [[2.02, 0, 0], [0, 1.56, -0.06], [0, 0.12, 1.75]]}, {"site": "As", "mean": -3.22, "tensor": [[-3.33, 0, 0], [0, -2.9, 0.42], [0, 0, -3.43]]}, {"site": "P", "mean": -3.27, "tensor": [[-3.41, 0, 0], [0, -3.26, -0.11], [0, -0.07, -3.14]]}], "infrared_active_frequencies_cm-1": [59, 66, 72, 80, 86, 103, 115, 120, 128, 131, 134, 150, 152, 163, 176, 184, 197, 230, 239, 262, 276, 282], "permittivity_that_each_adds": [0.08, 0.14, 0.08, 0.0, 0.02, 0.17, 0.16, 1.62, 1.01, 1.36, 0.18, 0.02, 0.24, 0.37, 0.01, 0.09, 0.08, 0.75, 0.29, 0.26, 0.03, 0.65], "other_optical_frequencies_cm-1": [63, 85, 124, 146, 281], "highest_polar_longitudinal_frequency_cm-1": 319}, "ground_state": {"method": "r²SCAN+rVV10", "program": "dft", "energy_above_hull_meV_per_atom": 1, "magnetic_order": "none"}, "notes_on_the_results": {"notes": ["The least direct gap is only 1.29 eV in r²SCAN+rVV10, whose gaps are usually too narrow, so the electronic permittivity and the figures that grow with it may be too large. In our tests r²SCAN's ε∞ was 7% above measurement in GaAs, but 29% in Cu₂O, whose band edge has d states.", "Of the 7.61 that the ions add to the mean permittivity, 1.62 comes from the vibration at 120 cm⁻¹ (kinetic energy 49% As and 39% Ba), 1.36 from that at 131 cm⁻¹ (71% As and 29% Ba) and 1.01 from that at 128 cm⁻¹ (54% As and 40% Ba). The lowest vibration that adds 0.1 or more is at 66 cm⁻¹ (93% Ba), and adds 0.14. The polar vibrations' mean frequency, weighted by what each adds and taken over inverse squares, is 136 cm⁻¹. That leaves out those under 66 cm⁻¹, which together add only 0.08.", "The lowest optical vibration's kinetic energy is 73% Ba and 23% As, and the highest one's 62% Mg and 38% P.", "The remaining notes are on the crystal's structure and ground state.", "At its size, the gap in r²SCAN+rVV10 is typically 20 to 40% too narrow, by our tests, and can be under half the real one."]}, "run_times": {"this_property": ["r²SCAN+rVV10 finite-difference Γ-point phonons with their ground state (10 atoms, 80 k-points): 1.8 min on 16 vCPUs (AMD EPYC).", "r²SCAN DFPT permittivity and Born charges with their ground state (10 atoms, 80 k-points, further k-points of its own for the field's response): 49 s on 16 vCPUs (AMD EPYC).", "Together these used 41 vCPU-minutes."]}}